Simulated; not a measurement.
{"formula": "YAu4Al3", "space_group": "P4/mmm", "property": "relaxed structure and formation energy", "method": {"name": "r²SCAN", "program": "our DFT code", "known_error": "On alloys and other crystals with few anions or none in our tests, it missed measured formation enthalpies by 0.05 eV per atom and volumes by 1.5% on average. Its competing phases and elements may have used any of our builds. Put on one zero, their energies agreed within 0.13 meV per atom in nine of ten, but about one magnetic run in fifty ended in another state."}, "notes": ["A learned potential took the relaxation's first steps, and DFT finished it. No distortion of lower symmetry was looked for, except any that an order of spins or orbitals brings, so the crystal may be unstable against one.", "The values with spin–orbit coupling rest on a further run, with no atom moved. All the others leave it out. In our tests on six compounds, our DFT code and VASP differed by 0.01 eV per atom on average in the coupling's effect on the formation energy.", "The hull is built from a list of measured and predicted phases of these elements, in the same method. Most of those were relaxed by a learned potential and then loosely by DFT, which in a few left the potential's cell as it was.", "In our tests the cohesive energies of 22 transition metals missed by 0.4 eV per atom on average, and a compound carries its elements' errors in proportion.", "The states at the Fermi level are averaged over about 0.1 eV.", "A label such as Al1 counts that element's sites, in the structure's order.", "The formation energy is relative to hcp Y (ferromagnetic in r²SCAN, unlike the real metal; the moments lower that metal by about 40 meV per Y atom), fcc Au and fcc Al.", "Our list of phases has no other structure of this formula, so none was compared."], "values": {"formation_energy_eV_per_atom": -0.544, "energy_above_hull_meV_per_atom": 105, "cohesive_energy_eV_per_atom": 4.12, "band_gap_eV": 0.0, "states_at_fermi_level_per_eV_per_atom": 0.45, "unenhanced_sommerfeld_coefficient_mJ_per_K2_per_mol_of_atoms": 1.07, "density_g_per_cm3": 10.34, "volume_Å3_per_atom": 19.22, "magnetic_order": "none", "formation_energy_with_spin_orbit_eV_per_atom": -0.565, "band_gap_with_spin_orbit_eV": 0.0, "states_at_fermi_level_with_spin_orbit_per_eV_per_atom": 0.47, "dimensions_of_bonding": 3, "is_polar": false, "nearest_neighbours_Å": {"Al–Al": 2.52, "Au–Al": 2.54, "Y–Al": 3.34}, "neighbours": {"Y": "8 Al at 3.34 Å and 8 Au at 3.36 Å", "Au": "4 Al (2 at 2.54 and 2 at 2.64 Å), 5 Au (1 at 2.95 and 4 at 3.09 Å) and 2 Y at 3.36 Å", "Al1": "8 Au at 2.64 Å [cube]", "Al2": "1 Al at 2.52 Å, 4 Au at 2.54 Å and 4 Y at 3.34 Å"}, "lowest_mixture_of_other_formulas": [{"formula": "Y2Au6Al3", "space_group": "R-3c", "share_of_atoms": 0.573, "formation_energy_eV_per_atom": -0.73, "structure_is_by_analogy": true}, {"formula": "AuAl2", "space_group": "Fm-3m", "share_of_atoms": 0.281, "formation_energy_eV_per_atom": -0.483, "structure_is_from": "the Materials Project"}, {"formula": "Y2Au9Al3", "space_group": "C2/c", "share_of_atoms": 0.146, "formation_energy_eV_per_atom": -0.651, "structure_is_from": "Alexandria"}], "energy_above_that_mixture_meV_per_atom": 105}, "structure": {"cell": {"a": 4.372, "c": 8.044}, "sites": [["Y", "1a", 0, 0, 0], ["Au", "4i", 0, 0.5, 0.3167], ["Al", "1b", 0, 0, 0.5], ["Al", "2h", 0.5, 0.5, 0.1567]], "relaxed_in": "r²SCAN", "before_relaxation": {"source": "a calculated one from the Alexandria database", "space_group": "P4/mmm", "cell": {"a": 4.368, "c": 8.217}, "sites": [["Y", "1a", 0, 0, 0], ["Au", "4i", 0, 0.5, 0.3162], ["Al", "1b", 0, 0, 0.5], ["Al", "2h", 0.5, 0.5, 0.1536]]}}, "notes_on_the_results": {"notes": ["No lower state came from starting with parallel or opposed spins."]}, "run_times": {"relaxation_and_ground_state": ["The learned potential PET-MAD, first guess at the structure, which DFT may not use (8 atoms): 14 s on 4 vCPUs (AMD EPYC).", "Our DFT code, r²SCAN single point, 10 runs: from 9 s (8 atoms, 192 k-points, light settings) to 52 s (16 atoms, 128 k-points, spin-polarised, light settings) on 4 vCPUs (Intel Xeon), summing to 3.6 min.", "Our DFT code, r²SCAN single point (16 atoms, 96 k-points, spin-polarised, light settings): 12 s on 16 vCPUs (Intel Xeon).", "Our DFT code, r²SCAN relaxation (8 atoms, 294 k-points, 5 steps): 19 s on 4 vCPUs (Intel Xeon).", "Our DFT code, r²SCAN relaxation (8 atoms, 576 k-points, 4 steps): 5 s on 16 vCPUs (AMD EPYC).", "Our DFT code, r²SCAN single point with band energies (8 atoms, 294 k-points, bands at 152 k-points): 20 s on 4 vCPUs (Intel Xeon).", "Our DFT code, r²SCAN single point with density of states (8 atoms, 128 k-points, 1,024-point k-mesh for the density of states): 19 s on 4 vCPUs (Intel Xeon).", "Our DFT code, r²SCAN+SOC single point with density of states (8 atoms, 128 k-points, 1,024-point k-mesh for the density of states): 10 s on 16 vCPUs (AMD EPYC).", "Together these used 27 vCPU-minutes."]}}